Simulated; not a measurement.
{"material": "amorphous Si₇₀La₁₃Zr₁₀P₇ oxide", "nominal_atomic_percent": {"La": 4.38, "O": 66.33, "P": 2.36, "Si": 23.57, "Zr": 3.37}, "how_its_cells_were_made": "The learned potential PET-MAD-S 1.6 cooled 6 melts of about 100 atoms (starting temperature 3900 to 4300 K) at 86 to 94 K/ps, with its pressure corrected to DFT's, to 45% of their starting temperature, and then to 300 K in a few ps. VASP, in r²SCAN+rVV10 without spin, then relaxed each glass's atoms and volume at 0 K. Springs kept the hot anions from pairing. So fast a quench leaves more disorder than a real glass has, and the composition may really crystallise or unmix.", "cell": "Number 3 of 5. One cell's values scatter about the glass's.", "atoms_in_the_cell": {"La": 4, "O": 65, "P": 2, "Si": 24, "Zr": 3}, "structure": {"method": "A learned potential's quench, last relaxed in r²SCAN+rVV10 by our DFT code.", "cubic_cell_side_angstrom": 11.478, "positions_angstrom": {"La": [[9.58, 0.32, 0.43], [0.23, 8.54, 7.15], [0.51, 0.34, 8.69], [0.12, 7.09, 2.84]], "O": [[3.74, 8.07, 9.03], [7.05, 11.31, 9.85], [5.26, 4.76, 11.09], [0.3, 0.08, 11.14], [7.89, 1.83, 8.45], [6.02, 3.53, 5.26], [4.48, 10.54, 9.53], [9.46, 6.96, 3.76], [11.34, 10.93, 6.58], [6.19, 9.15, 11.06], [10.97, 4.57, 10.79], [4.51, 9.56, 7.08], [2.14, 10.05, 8.24], [5.36, 0.12, 0.3], [1.84, 2.9, 2.89], [9.91, 6.27, 1.04], [10.91, 9.59, 9.21], [7.92, 5.45, 2.43], [3.06, 6.92, 3.83], [1.58, 6.65, 8.72], [6.99, 9.46, 6.21], [6.12, 0.18, 7.38], [7.0, 7.5, 3.57], [1.79, 8.45, 10.72], [1.29, 4.31, 7.52], [9.56, 1.34, 2.37], [6.47, 7.06, 9.41], [5.36, 5.42, 3.58], [3.47, 1.93, 0.97], [10.08, 1.39, 5.02], [3.77, 5.26, 8.01], [9.19, 10.44, 5.17], [2.14, 1.9, 7.6], [2.62, 10.45, 4.3], [0.69, 8.58, 4.77], [10.82, 3.41, 3.55], [1.17, 5.15, 4.16], [10.51, 9.28, 0.33], [3.52, 4.55, 5.14], [8.44, 4.4, 0.02], [4.42, 3.01, 3.19], [4.69, 9.22, 3.23], [3.22, 6.08, 10.59], [10.69, 7.13, 10.19], [2.88, 10.84, 0.67], [4.55, 6.84, 1.16], [9.12, 4.09, 9.0], [7.81, 5.48, 4.89], [1.11, 9.3, 2.35], [8.28, 3.01, 3.98], [3.22, 4.52, 1.35], [9.48, 8.46, 6.89], [0.89, 6.4, 0.79], [1.14, 2.86, 5.48], [11.2, 2.36, 7.56], [8.55, 8.65, 10.12], [0.06, 11.04, 3.96], [6.56, 4.12, 8.41], [9.76, 2.17, 10.72], [8.34, 3.59, 6.55], [7.46, 6.94, 0.34], [8.59, 10.86, 7.73], [2.09, 6.43, 6.27], [4.3, 0.27, 2.72], [5.11, 11.06, 5.06]], "P": [[8.06, 6.42, 3.68], [1.07, 2.81, 7.06]], "Si": [[2.55, 7.36, 9.87], [8.38, 5.74, 0.9], [4.17, 10.6, 3.84], [11.11, 6.08, 11.37], [10.17, 8.68, 10.32], [0.87, 3.52, 4.02], [3.25, 3.07, 2.08], [7.16, 7.94, 10.56], [3.66, 9.61, 8.46], [7.42, 0.32, 8.33], [5.73, 10.62, 10.54], [4.86, 4.1, 4.3], [4.07, 5.52, 0.4], [7.6, 3.86, 5.16], [2.26, 5.59, 7.66], [9.67, 2.23, 3.69], [10.55, 11.34, 5.23], [2.55, 5.81, 4.83], [5.69, 10.42, 6.41], [9.6, 3.74, 10.5], [8.58, 9.72, 6.51], [1.18, 9.86, 3.89], [7.97, 3.4, 8.1], [3.99, 0.4, 1.15]], "Zr": [[5.38, 5.41, 9.22], [4.95, 7.29, 3.01], [1.15, 9.92, 0.39]]}}, "density": {"method": "The volume that VASP's r²SCAN+rVV10 gave after the learned potential's quench.", "known_error": "It was 4% from the measured density (root mean square) in 45 oxide glasses and dense films.", "g_per_cm3": 2.86}, "thermal_conductivity": {"method": "Calculated by the harmonic theory of Allen and Feldman, in r²SCAN+rVV10 without spin, by our plane-wave PAW DFT code. That relaxed the cell's atoms again at its volume, to 0.003 eV/Å, and found its force constants by perturbation theory, at 500 eV and Γ. They were interpolated to 4×4×4 wavevectors, with the long-ranged forces of the Born charges. A mode's diffusivity sums its couplings to the others by the heat flux, and we gave that sum's delta function a Gaussian's standard deviation of 1.4 meV, which is four spacings of the lower half of the modes. The modes have Bose–Einstein statistics, and the structure is frozen at every temperature. Anharmonicity, the long free paths of sound waves, any electrons' heat and a film's interfaces are left out.", "known_error": "It usually reads low, and it failed its check on films. For about 55 bulk oxide glasses at room temperature, it gave a median 0.8 of the measured value, and 0.65 to 1.1 for eight in ten. About a quarter of those were measured as diffusivities, which we multiplied by our own heat capacities. For 19 oxide and nitride films the median was 0.8 too, but that range was 0.5 to 1.6, and it predicted the changes between one laboratory's films no better than assuming none. In–Zn and In–Ga–Zn oxides read 0.45 to 0.75, and no oxide of Hf or Zr could be checked. Other temperatures are nearly unchecked, and the cold values can be much lower still, as Si₃N₄'s was at 100 K.", "at_300_k_w_per_m_k": 0.66, "along_x_y_and_z_at_300_k_w_per_m_k": [0.675, 0.611, 0.694], "by_temperature_w_per_m_k": {"100 K": 0.359, "150 K": 0.476, "200 K": 0.557, "250 K": 0.616, "300 K": 0.66, "400 K": 0.723, "500 K": 0.763, "600 K": 0.79}}, "dielectric_response": {"method": "Perturbation theory in r²SCAN+rVV10 by our DFT code, on a shifted 2×2×2 mesh, with the ions' part from the harmonic modes at Γ. One soft mode can dominate that part in a cell.", "known_error": "These weren't themselves checked against measurements. In 356 oxide cells both constants were a median 2% above those of a method in VASP, whose static constant erred by about 25% against measured oxides. That one was 1.6 to 1.8 times too high for five of nine films with much La or Zr, and only 0.4 to 0.6 of the four highest measured constants, those of Nb₂O₅, SrTa₂O₆, LaLuO₃ and a bismuth borate.", "electronic_dielectric_constant": 2.44, "static_dielectric_constant": 5.71, "mean_born_charges_e": {"La": 3.75, "O": -1.75, "P": 3.61, "Si": 3.28, "Zr": 4.26}}, "notes_on_the_results": {"remarks": ["One melt gave no relaxation. The relaxation stalled."]}, "run_times": ["r²SCAN+rVV10 relaxation, perturbation theory with a field and Allen–Feldman sums in our DFT code (98 atoms): 414 s on 16 vCPUs (AMD EPYC)."]}